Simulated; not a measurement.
{"title": "Selective deposition: a molecule's loss from a full layer of hexyne [3-hexyne] on wurtzite CoO(0001) with 5.7 bridging OH per nm² (a model of cobalt's native oxide), by H₂O [water]", "notation": "A star marks what is bound to the surface. Where an atom or a bond is called the face's, it may be the layer's.", "scope": "Only a few sorts of loss were searched, and “the by-product” is whatever leaves the layer. No other isomer of what leaves was searched.", "series": [{"series": "Selective deposition: a molecule's loss from a layer of hexyne [3-hexyne] on each surface, by H₂O [water]", "what_changes": "the surface"}, {"series": "Selective deposition: a molecule's loss from a layer of each inhibitor on wurtzite CoO(0001) with 5.7 bridging OH per nm² (a model of cobalt's native oxide), by H₂O [water]", "what_changes": "the inhibitor"}, {"series": "Selective deposition: a molecule's loss from a layer of hexyne [3-hexyne] on wurtzite CoO(0001) with 5.7 bridging OH per nm² (a model of cobalt's native oxide), by each co-reactant", "what_changes": "the co-reactant"}], "method": {"slab": "The slab was cut from the bulk crystal, with 3 bilayers, an OH across each pair of top Co, and H on half of its back's O, so that every Co is Co(II) with four bonds. The whole slab was relaxed, and its lowest bilayer then held. An anneal with a learned potential moved half of the OH to other pairs, which r²SCAN+rVV10 found lower. Its moments are opposed, in the lowest collinear order that a search found, and its lattice is kept hexagonal. It carries a layer of C₆H₁₁ from hexyne, held by C–O and C–Co bonds, in place of some of the face's H (hexyne + H* → C₆H₁₁*), with 4 in the cell, or 2.8 per nm². Learned potentials proposed that packing, and it's full by our own criterion. For each sort of loss up to three molecules were tried, from the half that the potential finds better held (or the nearest pairs, for a disulfide), and the easiest is given. A weaker one may go sooner, and the last ones later. For this record DFT relaxed all but the 40 held atoms of the slab's 184 (Co₄₈C₂₄H₅₆O₅₆), in a periodic cell of 12.74 by 12.74 Å at 120° (1.40 nm²) that is 27.5 Å high.", "dft": "Plane-wave PAW DFT in our DFT code, with a cutoff of 540 eV (around which the plane waves fade out), the Γ point alone, Gaussian smearing of 0.01 eV and a dipole correction. Each gas is one molecule in a box, at the same cutoff. Structures were converged on r²SCAN+rVV10's own forces, to 0.03 eV/Å unless a doubt says otherwise, by our optimiser, in which a learned potential only chooses the next point. Each energy is then a single point with a search for lower electronic states, magnetic ones included. That search keeps the slab's magnetic order. The values in HSE06-D3(BJ), optB88-vdW and rev-vdW-DF2 are such single points on r²SCAN+rVV10's structures, and not those methods' own minima or saddles. ωB97M-V was run only where r²SCAN+rVV10 gives the slab a gap of over 1.2 eV in all the states concerned.", "search_for_poses": "The bound state is the lowest unreacted one that the searches for reactions met, so only places near the reacting sites were tried.", "search_for_reactions": "The sorts of reaction were chosen by rule, from the molecule's groups and the face's sites. Each was searched with the potential PET-MAD (PET-MAD-S 1.6, learned from r²SCAN without spin), with D3(BJ) added, from many docked starts at a few sites of each kind, by climbing from half-made bonds and by driving them. DFT followed the likeliest paths of the likeliest sorts, going by their tops and by how firmly their products are held. A product is its own path's, and a lower one may lie at another site. A saddle has a negative curvature in DFT, and was followed down on both sides. No barrier was searched for between the gas, the bound state and a path's own start. A lower path, or another reaction altogether, may exist.", "warnings": "The optimiser's points go through the program's interface for dynamics, which can warn of a trajectory's energy whenever the search jumps to an unrelated structure. A real change of electronic state at a given structure shows against its single point, and is then listed as a doubt.", "states": "All of these are r²SCAN+rVV10's, unless a key names another method. An atom's number is its place in the cell, and a bonded neighbour is any atom within about 1.3 times the sum of the covalent radii, which at a saddle can be a mere contact. Energies count from the surface before the step, with any arriving gas far away. An imaginary wavenumber is from DFT's curvature along a direction that the optimiser's model gave, so its size is a lower limit. Atoms' moments are Hirshfeld's. A slab's gap and edges are those of the whole thin slab at its k-points, surface states and underside included, so they aren't the material's own. Where a molecule has no bound empty level, its LUMO is a state of its box. The dipole is the whole cell's, and is positive where its positive end is on top. Lists of vibrations hold the other atoms still, and so can give a smaller imaginary one. Positions are those of the molecule and the atoms that hold it, with the vacuum along +z."}, "known_errors": ["This method's transition states missed our check against measurements: r²SCAN+rVV10 put 18 of 19, mostly of small molecules on silicon and metals, lower against the gas than experiments do, and was off by 0.38 eV on average (76% of their mean size, or 3.7 decades in a rate at 250 °C), and rev-vdW-DF2 by 0.30 eV (59%). A second check judged r²SCAN+rVV10's mean errors by pass marks that we fixed beforehand. Its measurements are mostly of small molecules, and its desorptions mostly of weakly bound ones, near 200 K. The 55 free-energy barriers to desorption from metals were 22% off, mostly too high, which passes, but is no better than guessing one value for all (rev-vdW-DF2 was 30% off, mostly too low, and misses). Without Au and Ag r²SCAN+rVV10's error is 32%, which would miss. The 31 on bare oxides and graphite were 18% off, which passes (rev-vdW-DF2 was 29% off, and misses). The 20 prefactors of desorption were 1.5 decades off, mostly too high, which only just passes, but is no better than guessing one value for all. The 16 free-energy barriers to a first reaction on metals were 26% off, mostly too low, which misses (rev-vdW-DF2 was 26% off, mostly too low, and misses). The 14 free-energy barriers to a layer's decomposition on metals were 51% off, mostly too high, which misses, and is no better than guessing one value for all (rev-vdW-DF2 was 50% off, and misses). The worst was four times too high, in a perfect layer that left its fragments no free site, and 3 more layers gave no value. The 10 chances that a precursor reacts at a collision were 4.2 decades off, too high in 8, which misses, and is no better than guessing one value for all (rev-vdW-DF2 was 4.0 decades off, too high in 8, and misses). About half of those references are our estimates from the dose that saturates a face, whereas the calculation is for its best site. The 12 chances that H₂ or CH₄ reacts at a collision with a metal were 1.6 decades off, too high in 12, which passes (rev-vdW-DF2 was 1.0 decades off, too high in 10, and passes). The 43 full layers' densities were 27% off, which misses. On metals the outcome was right for 42 of 43 molecules that react on heating, and 18 of 27 that leave whole, which misses. Another 5 of its slowest cases hadn't ended. No rate was checked for a precursor of Mo, Ru or Hf, on a native oxide, or for any precursor on a layer.", "Four cases with cobalt's spin, three of them on its oxide, were repeated in VASP as r²SCAN+rVV10 single points. Of their 14 energies, 12 agree within 0.03 eV (by 1% of their mean size, on average). The other two are 0.4 and 1.1 eV higher in VASP (32% and 24%), which kept another spin in the first, and probably another electronic state in the second. Two repeats on the metal didn't finish.", "Outside the rates, energies are electronic ones, extrapolated to no smearing, with no zero-point, thermal or entropy terms and no spin–orbit coupling. They hold for this slab and coverage, and the slab's size wasn't varied for this case.", "The layer is one small, perfect patch, and its neighbours' rearranging adds noise to every energy. A molecule beside a gap, a step or an earlier loss may go much sooner. One that has made further bonds to the face or to its neighbours, which this layer leaves out, may go much later.", "These are calculated steps on ideal slabs, and no forecast of whether or where a film grows, even where the methods agree. A rule that we built on such steps called 22 of 50 published cases of selective deposition rightly (44%), where always saying “no selectivity” gets 25.", "On the cobalt oxide, rev-vdW-DF2 and optB88-vdW nearly close the slab's gap (to 0.1 and 0.2 eV, against 0.9 in r²SCAN+rVV10 and 2.6 in HSE06-D3(BJ)), so their values there deserve less trust. For two layers' loss by heat they put the products 0.4 to 1.1 eV (18 to 36%) below r²SCAN+rVV10's, where HSE06-D3(BJ) put them 0.3 eV above."], "doubts": ["A real native oxide is disordered, has the metal beneath it, and is closer to Co(OH)₂ and rock-salt CoO, whose Co has six bonds. Wurtzite stands in for those because a rock-salt slab had several orbital states within about 0.1 eV, between which repeated runs differed. No Hubbard U is applied to Co.", "The C₆H₁₂O that leaves is the enol. The ketone wasn't searched, and may leave sooner.", "Some of these results are doubtful; see the notes after them."], "binding": {"value": {"quantity": "adsorption energy, which is negative where it binds. With its sign turned it's the barrier to desorption, if none lies in the way of adsorption"}, "held_by": "1 bond between its O and the face's Co, 2 hydrogen bonds between its H and the face's O and 1 hydrogen bond between its O and the face's H", "shortest_distances_Å": {"its O to the face's Co": 2.03, "its H to the face's O": 1.63, "its O to the face's H": 2.22}, "its_most_stretched_bond": "O–H, by 4%", "states": {"the surface alone": {"bonded_neighbours_Å": {"Co81": "O65 1.91, O77 1.95, O66 1.95, O105 2.06", "O110": "C155 1.35, Co84 1.98, Co85 2.03"}, "bader_charges_e": {"Co81": 1.26, "O110": -1.26}, "moments_muB": {"cell": 0.0, "Co85": -2.58, "Co88": 2.57, "Co87": -2.55, "Co93": 2.54}, "gap_eV": {"r²SCAN+rVV10": 0.96, "HSE06-D3(BJ)": 2.6}, "band_edges_from_the_vacuum_eV": {"r²SCAN+rVV10": {"highest_filled": -3.99, "lowest_empty": -3.02}, "HSE06-D3(BJ)": {"highest_filled": -5.03, "lowest_empty": -2.43}}, "dipole_e_Å": -0.55}, "the free molecule": {"bonded_neighbours_Å": {"O185": "H186 0.96, H187 0.96", "H186": "O185 0.96"}, "bader_charges_e": {"O185": -1.13, "H186": 0.57}, "homo_lumo_gap_eV": {"r²SCAN+rVV10": 7.22, "HSE06-D3(BJ)": 7.97}}, "the bound molecule": {"bonded_neighbours_Å": {"Co81": "O66 1.92, O65 1.94, O77 1.96, O185 2.03", "O110": "C155 1.36, Co84 1.99", "O185": "H187 0.99, H186 1.00, Co81 2.03", "H186": "O185 1.00"}, "bader_charges_e": {"Co81": 1.28, "O110": -1.26, "O185": -1.28, "H186": 0.64, "sum over the atoms from the gas": 0.0}, "moments_muB": {"cell": 0.0, "Co85": -2.58, "Co87": -2.55, "Co88": 2.55, "Co95": 2.54}, "gap_eV": {"r²SCAN+rVV10": 0.99, "HSE06-D3(BJ)": 2.69}, "dipole_e_Å": -0.56}}, "vibrations": {"method": "r²SCAN+rVV10, harmonic, with imaginary wavenumbers written as negative", "moving_atoms": "H2O3", "zero_point_energy_less_the_reactants_eV": 0.12, "wavenumbers_per_cm": [3270, 2999, 1597, 1025, 910, 854, 829, 784, 485, 453, 379, 324, 286, 232, 202]}, "positions_Å": "O65 7.84 12.06 12.08; O66 6.30 14.76 12.20; O77 4.54 12.03 12.28; Co81 6.23 12.92 12.75; Co84 7.99 10.26 12.80; O110 8.73 11.21 14.39; C155 9.35 10.97 15.58; O185 6.33 12.18 14.64; H186 7.22 11.72 14.70; H187 5.61 11.56 14.89"}, "reactions": [{"sort": "the group's replacement by the co-reactant", "equation": "C₆H₁₁O* + H₂O → C₆H₁₂O + OH*", "reacting_bonds": {"where_the_path's_search_began": "at a Co atom bonded to four O, for the second molecule that was tried", "bonds_to_form": ["H186–O113", "O185–Co94"], "bonds_to_break": ["O185–H186"], "bonds_free_to_break_or_stay": ["C120–Co90", "O113–Co94"]}, "outcome": "Two saddles were found on the path.", "doubts": ["Some of these results are doubtful; see the notes after them."], "values": [{"quantity": "barrier, from the bound molecule to the highest saddle"}, {"quantity": "energy of the highest saddle, from the reactants apart", "eV": {"HSE06-D3(BJ)": 0.49, "optB88-vdW": 0.55, "rev-vdW-DF2": 0.6}}, {"quantity": "reaction energy with all the products on the surface, from the reactants apart"}, {"quantity": "reaction energy with the by-product in the gas, from the reactants apart"}, {"quantity": "desorption energy of the by-product, which includes the surface's relaxation afterwards, with no barrier searched for"}], "states": [{"state": "the path's start", "is": "a minimum", "energy_eV": -0.27, "lengths_Å": {"H186–O113": 1.79, "O185–Co94": 4.07, "O185–H186": 0.98, "C120–Co90": 2.15, "O113–Co94": 2.0}}, {"state": "saddle 1", "is": "a saddle", "lengths_Å": {"H186–O113": 1.72, "O185–Co94": 2.58, "O185–H186": 0.98, "C120–Co90": 2.2, "O113–Co94": 2.21}, "angles_deg": {"O185–H186–O113": 140, "Co94–O113–H186": 76, "H186–O185–Co94": 71, "O113–Co94–O185": 64}, "imaginary_wavenumber_per_cm": 153, "bonded_neighbours_Å": {"Co90": "O75 1.89, O70 1.94, O74 1.96, C120 2.20", "Co94": "O74 1.96, O78 1.97, O79 1.98, O113 2.21", "O113": "C121 1.31, Co94 2.21", "C120": "H117 1.10, C121 1.39, C119 1.51, Co90 2.20", "O185": "H187 0.97, H186 0.98", "H186": "O185 0.98"}, "bader_charges_e": {"Co90": 1.2, "Co94": 1.3, "O113": -1.29, "C120": -0.2, "O185": -1.23, "H186": 0.62}, "moments_muB": {"cell": 0.0, "Co95": 2.58, "Co94": -2.57, "Co88": 2.57, "Co85": -2.57}, "gap_eV": {"r²SCAN+rVV10": 0.95, "HSE06-D3(BJ)": 2.66}, "dipole_e_Å": -0.45}, {"state": "intermediate 1", "is": "a minimum", "lengths_Å": {"H186–O113": 1.42, "O185–Co94": 2.05, "O185–H186": 1.04, "C120–Co90": 2.34, "O113–Co94": 3.2}, "other_bonds_since_the_reactants": "Co95–O113 and Co96–O114 formed, and Co85–O105 parted"}, {"state": "saddle 2", "is": "a saddle", "energy_eV": 0.15, "lengths_Å": {"H186–O113": 1.31, "O185–Co94": 2.01, "C120–Co90": 2.21, "O113–Co94": 3.42}, "angles_deg": {"O185–H186–O113": 176, "Co94–O113–H186": 37, "H186–O185–Co94": 103, "O113–Co94–O185": 44}, "imaginary_wavenumber_per_cm": 109, "bonded_neighbours_Å": {"Co90": "O75 1.91, O74 1.96, O70 1.98, C120 2.21", "Co94": "O74 1.94, O78 1.95, O79 1.95, O185 2.01", "O113": "C121 1.29", "C120": "H117 1.10, C121 1.41, C119 1.52, Co90 2.21", "O185": "H187 0.96, H186 1.10, Co94 2.01", "H186": "O185 1.10"}, "bader_charges_e": {"Co90": 1.18, "C120": -0.24, "H186": 0.65}, "moments_muB": {"cell": 0.0, "Co95": 2.57, "Co87": -2.55, "Co88": 2.55, "Co96": -2.54}, "gap_eV": {"r²SCAN+rVV10": 1.0, "HSE06-D3(BJ)": 2.69}, "dipole_e_Å": -0.53, "other_bonds_since_the_reactants": "Co85–O105 parted"}, {"state": "the path's end", "is": "a minimum", "lengths_Å": {"H186–O113": 1.09, "O185–Co94": 1.96, "O185–H186": 1.34, "C120–Co90": 2.24, "O113–Co94": 3.78}, "bonded_neighbours_Å": {"Co90": "O75 1.92, O74 1.95, O70 1.98, C120 2.24", "Co94": "O185 1.96, O79 1.96, O74 1.96, O78 1.97", "O113": "H186 1.09, C121 1.30", "C120": "H117 1.10, C121 1.41, C119 1.52, Co90 2.24", "O185": "H187 0.96, Co94 1.96", "H186": "O113 1.09"}, "bader_charges_e": {"Co90": 1.19, "Co94": 1.28, "O113": -1.24, "C120": -0.22, "O185": -1.23, "H186": 0.65}, "moments_muB": {"cell": 0.0, "Co88": 2.55, "Co87": -2.55, "Co86": 2.54, "Co85": -2.53}, "gap_eV": {"r²SCAN+rVV10": 0.99, "HSE06-D3(BJ)": 2.68}, "dipole_e_Å": -0.6, "other_bonds_since_the_reactants": "Co85–O105 parted"}, {"state": "the surface after the step", "is": "a minimum", "lengths_Å": {"O185–Co94": 1.99}, "bonded_neighbours_Å": {"Co90": "O75 1.93, O70 1.93, O74 1.96, O185 1.99", "Co94": "O78 1.96, O79 1.97, O185 1.99, O74 1.99", "O185": "H187 0.97, Co90 1.99, Co94 1.99"}, "bader_charges_e": {"Co94": 1.28, "O185": -1.24}, "moments_muB": {"cell": 0.0, "Co94": -2.55, "Co88": 2.55, "Co87": -2.55, "Co95": 2.55}, "gap_eV": {"r²SCAN+rVV10": 0.97, "HSE06-D3(BJ)": 2.66}, "band_edges_from_the_vacuum_eV": {"r²SCAN+rVV10": {"highest_filled": -4.09, "lowest_empty": -3.12}, "HSE06-D3(BJ)": {"highest_filled": -5.21, "lowest_empty": -2.56}}, "dipole_e_Å": -0.63, "other_bonds_since_the_reactants": "Co90–O185 formed, and Co85–O105 parted"}, {"state": "the leaving gas", "is": "a molecule of C₆H₁₂O", "lengths_Å": {"H186–O113": 0.96}, "bonded_neighbours_Å": {"O113": "H186 0.96, C121 1.37", "C120": "H117 1.08, C121 1.34, C119 1.50", "H186": "O113 0.96"}, "bader_charges_e": {"O113": -1.15, "C120": -0.02, "H186": 0.57}, "homo_lumo_gap_eV": {"r²SCAN+rVV10": 5.04, "HSE06-D3(BJ)": 5.33}}], "vibrations_at_its_top": {"method": "r²SCAN+rVV10, harmonic, with imaginary wavenumbers written as negative", "moving_atoms": "C6H14CoO2", "zero_point_energy_less_the_reactants_eV": 0.09, "wavenumbers_per_cm": [3632, 3543, 3425, 3113, 3107, 3099, 3096, 3090, 3049, 3030, 3026, 3024, 2993, 2967, 1582, 1515, 1501, 1496, 1489, 1485, 1475, 1462, 1395, 1386, 1345, 1336, 1317, 1289, 1268, 1212, 1133, 1085, 1069, 1053, 1014, 990, 913, 907, 820, 807, 758, 740, 729, 705, 623, 538, 525, 504, 473, 441, 335, 321, 279, 257, 239, 233, 231, 213, 198, 177, 154, 138, 128, 120, 110, 94, 87, 80, -145]}, "positions_Å": {"saddle 1": "O70 3.27 3.57 12.21; O74 6.32 3.62 12.25; O75 4.88 6.29 12.08; O78 9.47 3.75 12.32; O79 8.02 6.56 12.30; Co90 4.76 4.60 12.92; Co94 7.83 4.68 12.90; O113 6.79 5.78 14.52; H117 5.08 3.78 14.83; C118 3.36 4.47 17.30; C119 3.41 4.92 15.83; C120 4.73 4.78 15.11; C121 5.75 5.71 15.31; C122 5.79 6.68 16.46; C123 6.71 6.15 17.56; H124 3.41 3.39 17.38; H125 2.43 4.80 17.77; H126 4.19 4.89 17.87; H127 3.10 5.97 15.76; H128 2.65 4.36 15.27; H129 6.17 7.64 16.10; H130 4.78 6.85 16.85; H131 6.41 5.16 17.91; H132 6.69 6.83 18.42; H133 7.74 6.09 17.21; O185 8.72 4.30 15.28; H186 8.19 5.12 15.28; H187 9.63 4.53 15.03", "the surface after the step": "O70 3.35 3.59 12.31; O74 6.44 3.44 12.02; O75 4.83 6.21 12.02; O78 9.45 3.79 12.34; O79 7.93 6.57 12.37; Co90 4.99 4.47 12.84; Co94 7.77 4.66 12.85; O185 6.36 4.77 14.25; H187 6.21 5.54 14.82"}, "notes_on_the_results": {"doubts": ["The path's start lies 0.65 eV above the adsorbed complex. No path up to it was converged, so a higher saddle may lie there."]}}, {"sort": "the group's removal with the co-reactant", "equation": "C₆H₁₁* + H₂O → C₆H₁₂O + H*", "reacting_bonds": {"where_the_path's_search_began": "with its proton passed on by an OH bonded to two Co, for the first molecule that was tried", "bonds_to_form": ["C138–O185", "H186–O114", "H115–O116"], "bonds_to_break": ["O185–H186", "C138–O116", "O114–H115"], "bonds_free_to_break_or_stay": ["C137–Co92"]}, "outcome": "Two saddles were found on the path.", "doubts": ["Some of these results are doubtful; see the notes after them."], "values": [{"quantity": "barrier, from the bound molecule to the highest saddle"}, {"quantity": "energy of the highest saddle, from the reactants apart", "eV": {"r²SCAN+rVV10": 1.23, "HSE06-D3(BJ)": 1.48, "rev-vdW-DF2": 1.21}}, {"quantity": "reaction energy with all the products on the surface, from the reactants apart"}, {"quantity": "reaction energy with the by-product in the gas, from the reactants apart"}, {"quantity": "desorption energy of the by-product, which includes the surface's relaxation afterwards, with no barrier searched for"}], "notes": ["Where two minima follow each other on the path, the saddle between them wasn't located. They can differ in conformation or in bonding."], "states": [{"state": "saddle 1", "is": "a saddle", "energy_eV": 1.23, "lengths_Å": {"C138–O185": 1.71, "H186–O114": 1.15, "H115–O116": 1.52, "O185–H186": 1.31, "C138–O116": 1.35, "O114–H115": 1.02, "C137–Co92": 2.04}, "angles_deg": {"H186–O185–C138": 98, "O116–C138–O185": 100, "O185–H186–O114": 155, "H115–O114–H186": 83, "C138–O116–H115": 102, "O114–H115–O116": 157}, "imaginary_wavenumber_per_cm": 786, "bonded_neighbours_Å": {"Co92": "O73 1.96, O76 1.99, O72 2.00, C137 2.04", "O114": "H115 1.02, H186 1.15, Co95 2.09, Co91 2.14", "H115": "O114 1.02", "O116": "C138 1.35, Co96 1.94", "C137": "H134 1.11, C138 1.51, C136 1.53, Co92 2.04", "C138": "O116 1.35, O185 1.71, C137 1.51, C139 1.53", "O185": "H187 0.97, C138 1.71", "H186": "O114 1.15"}, "bader_charges_e": {"Co92": 1.14, "O114": -1.28, "H115": 0.61, "C137": -0.25, "C138": 0.86, "O185": -1.06, "H186": 0.63}, "moments_muB": {"cell": 0.0, "Co85": -2.58, "Co88": 2.57, "Co87": -2.56, "Co93": 2.53}, "gap_eV": {"r²SCAN+rVV10": 0.94, "HSE06-D3(BJ)": 2.29}, "dipole_e_Å": -0.61}, {"state": "the path's end", "is": "a minimum", "lengths_Å": {"C138–O185": 1.32, "H186–O114": 0.96, "H115–O116": 0.96, "O185–H186": 2.99, "C138–O116": 3.66, "O114–H115": 3.64, "C137–Co92": 2.23}, "bonded_neighbours_Å": {"Co92": "O73 1.93, O76 1.95, O72 1.96, C137 2.23", "O114": "H186 0.96, Co91 2.07, Co95 2.08", "H115": "O116 0.96", "O116": "H115 0.96, Co96 2.05, Co81 2.05, Co84 2.16", "C137": "H134 1.10, C138 1.39, C136 1.52, Co92 2.23", "C138": "O185 1.32, C137 1.39, C139 1.50", "O185": "H187 1.06, C138 1.32", "H186": "O114 0.96"}, "bader_charges_e": {"Co92": 1.19, "H115": 0.59, "O116": -1.26, "C137": -0.18, "C138": 0.64, "H186": 0.57}, "moments_muB": {"cell": 0.0, "Co88": 2.59, "Co85": -2.58, "Co81": 2.58, "Co87": -2.56}, "gap_eV": {"r²SCAN+rVV10": 0.94, "HSE06-D3(BJ)": 2.56}, "dipole_e_Å": -0.34, "other_bonds_since_the_reactants": "Co81–O116 and Co84–O116 formed"}, {"state": "the surface after the step", "is": "a minimum", "lengths_Å": {"H186–O114": 0.96, "H115–O116": 0.96, "O114–H115": 3.44}, "bonded_neighbours_Å": {"Co92": "O72 1.83, O76 1.86, O73 1.87", "O114": "H186 0.96, Co91 2.07, Co95 2.08", "H115": "O116 0.96", "O116": "H115 0.96, Co96 2.03, Co81 2.04", "H186": "O114 0.96"}, "bader_charges_e": {"Co92": 1.12, "H115": 0.57, "O116": -1.26, "H186": 0.56}, "moments_muB": {"cell": 0.0, "Co85": -2.59, "Co81": 2.58, "Co96": -2.58}, "gap_eV": {"r²SCAN+rVV10": 0.96, "HSE06-D3(BJ)": 2.56}, "band_edges_from_the_vacuum_eV": {"r²SCAN+rVV10": {"highest_filled": -3.78, "lowest_empty": -2.82}, "HSE06-D3(BJ)": {"highest_filled": -4.79, "lowest_empty": -2.23}}, "dipole_e_Å": -0.42, "other_bonds_since_the_reactants": "Co81–O116 formed"}], "notes_on_the_results": {"doubts": ["The path's start lies 0.49 eV above the adsorbed complex. No path up to it was converged, so a higher saddle may lie there.", "Another proposed path, which might be lower, came to nothing in DFT. The path has a hump, at which no saddle was found."]}}], "notes_on_the_results": {"doubts": ["The face has rearranged under the bound molecule, in that 1 of its Co–O bonds parted. The binding includes that, and no barrier to it was searched for."]}, "run_times": ["r²SCAN+rVV10 relaxation in our DFT code, with the learned potential PET-MAD, given Zn for Co, choosing the steps, 10 runs (168 to 187 atoms): 520 to 3,303 s each on 16 vCPUs (AMD EPYC, Intel Xeon).", "r²SCAN+rVV10 single point in our DFT code, with a search for lower electronic states, 21 runs (168 to 187 atoms): 308 to 1,558 s each on 16 vCPUs (AMD EPYC, Intel Xeon).", "r²SCAN+rVV10 relaxation of a molecule in our DFT code, with the learned potential PET-MAD choosing the steps, 3 runs (3 to 19 atoms): 14 to 69 s each on 8 vCPUs (AMD EPYC, Intel Xeon).", "r²SCAN+rVV10 single point of a molecule in our DFT code, with a search for lower electronic states, 3 runs (3 to 19 atoms): 15 to 160 s each on 8 vCPUs (AMD EPYC, Intel Xeon).", "search for the step's paths with the learned potential PET-MAD and D3(BJ), 2 runs (187 atoms): 8,893 to 9,961 s each on 32 vCPUs (AMD EPYC).", "r²SCAN+rVV10 search for saddles and their ends in our DFT code, with the learned potential PET-MAD, given Zn for Co, choosing the steps, 2 runs (187 atoms): 8,594 to 53,363 s each on 16 vCPUs (AMD EPYC, Intel Xeon).", "anneals by molecular dynamics, and relaxations with a learned potential, and not DFT, 2 runs (168 atoms): 28 to 73 s each on one shared H100.", "rev-vdW-DF2 single point of a molecule in our DFT code, with a search for lower electronic states, 3 runs (3 to 19 atoms): 9 to 50 s each on 8 vCPUs (AMD EPYC, Intel Xeon).", "optB88-vdW single point of a molecule in our DFT code, with a search for lower electronic states, 3 runs (3 to 19 atoms): 16 to 50 s each on 8 vCPUs (AMD EPYC, Intel Xeon).", "HSE06-D3(BJ) single point of a molecule in our DFT code, with a search for lower electronic states, 2 runs (3 to 19 atoms): 10 to 64 s each on 8 vCPUs (AMD EPYC, Intel Xeon).", "HSE06-D3(BJ) single point of a molecule in our DFT code, with a search for lower electronic states (19 atoms): 60 s on 16 vCPUs (Intel Xeon).", "rev-vdW-DF2 single point in our DFT code, with a search for lower electronic states (184 atoms): 184 s on 16 vCPUs (AMD EPYC).", "optB88-vdW single point in our DFT code, with a search for lower electronic states (184 atoms): 540 s on 16 vCPUs (Intel Xeon).", "HSE06-D3(BJ) single point in our DFT code, with a search for lower electronic states (184 atoms): 4,861 s on 16 vCPUs (Intel Xeon).", "rev-vdW-DF2 single points on 5 structures in our DFT code, with a search for lower electronic states, 2 runs (187 atoms): 929 to 1,552 s each on 16 vCPUs (AMD EPYC, Intel Xeon).", "optB88-vdW single points on 5 structures in our DFT code, with a search for lower electronic states, 2 runs (187 atoms): 1,008 to 1,757 s each on 16 vCPUs (AMD EPYC, Intel Xeon).", "HSE06-D3(BJ) single points on 5 structures in our DFT code, with a search for lower electronic states, 2 runs (187 atoms): 15,084 to 17,860 s each on 16 vCPUs (Intel Xeon).", "r²SCAN+rVV10 force constants by finite differences in our DFT code, 13 runs (168 to 187 atoms): 753 to 4,240 s each on 16 vCPUs (AMD EPYC, Intel Xeon).", "r²SCAN+rVV10 force constants by finite differences in our DFT code, 2 runs (3 to 19 atoms): 57 to 930 s each on 8 vCPUs (AMD EPYC, Intel Xeon)."]}